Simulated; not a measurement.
{"formula": "LiMgAlH6", "space_group": "P321", "property": "relaxed structure and formation energy", "method": {"name": "r²SCAN", "program": "dft", "known_error": "On compounds other than oxides and halides in our tests, it missed measured formation enthalpies by 0.06 eV per atom and volumes by 1.6% on average. Its competing phases and elements may have used any of our builds. Put on one zero, their energies agreed within 0.13 meV per atom in nine of ten, but about one magnetic run in fifty ended in another state."}, "notes": ["A learned potential took the relaxation's first steps, and DFT finished it. No distortion of lower symmetry was looked for, except any that an order of spins or orbitals brings, so the crystal may be unstable against one.", "The hull is built from a list of measured and predicted phases of these elements, in the same method. Most of those were relaxed by a learned potential and then loosely by DFT, which in a few left the potential's cell as it was.", "The formation energy leaves out zero-point energy, which matters with so much hydrogen.", "A label such as Al1 counts that element's sites, in the structure's order.", "The formation energy is relative to bcc Li, hcp Mg, fcc Al and H₂ molecules.", "Our list of phases has no other structure of this formula, so none was compared.", "The gap in r²SCAN is typically 20 to 30% too narrow, by our tests."], "values": {"formation_energy_eV_per_atom": -0.252, "energy_above_hull_meV_per_atom": 0, "cohesive_energy_eV_per_atom": 2.57, "band_gap_eV": 4.06, "gap_is_direct": false, "least_direct_gap_eV": 4.26, "density_g_per_cm3": 1.35, "volume_Å3_per_atom": 8.81, "magnetic_order": "none", "dimensions_of_bonding": 3, "is_polar": false, "nearest_neighbours_Å": {"Al–H": 1.73, "Li–H": 1.85, "Mg–H": 1.91}, "neighbours": {"Li": "6 H (2 at 1.85, 2 at 1.93 and 2 at 1.99 Å) [LiH₆ octahedron, angles 75 to 104°]", "Mg": "6 H (2 at 1.91, 2 at 1.96 and 2 at 1.97 Å) [MgH₆ octahedron, angles 72 to 100°]", "Al1 and Al2": "6 H at 1.73 Å [AlH₆ octahedron, angles 84 to 93°]", "H1, H2 and H3": "1 Al at 1.73 Å, 1 Li at 1.85 to 1.99 Å and 1 Mg at 1.91 to 1.97 Å"}, "shortest_distances_of_other_pairs_Å": {"Li–Al": 2.81, "Mg–Al": 2.88, "Li–Mg": 3.43}, "lowest_mixture_of_other_formulas": [{"formula": "LiAlH4", "space_group": "P2_1/c", "share_of_atoms": 0.667, "formation_energy_eV_per_atom": -0.227, "structure_is_from": "our own calculations"}, {"formula": "MgH2", "space_group": "P4_2/mnm", "share_of_atoms": 0.333, "formation_energy_eV_per_atom": -0.265, "structure_is_from": "the Materials Project"}], "energy_above_that_mixture_meV_per_atom": -12}, "measured": ["Measured: formation enthalpy -186.4 kJ/mol."], "structure": {"cell": {"a": 7.949, "c": 4.348}, "sites": [["Li", "3e", 0.2955, 0, 0], ["Mg", "3f", 0.6374, 0, 0.5], ["Al", "1b", 0, 0, 0.5], ["Al", "2d", "1/3", "2/3", 0.0034], ["H", "6g", 0.0941, 0.8852, 0.2812], ["H", "6g", 0.127, 0.5461, 0.2294], ["H", "6g", 0.2222, 0.7625, 0.7789]], "relaxed_in": "r²SCAN", "before_relaxation": {"source": "a calculated one from the Materials Project", "space_group": "P321", "cell": {"a": 8, "c": 4.374}, "sites": [["Li", "3e", 0.2958, 0, 0], ["Mg", "3f", 0.6367, 0, 0.5], ["Al", "1b", 0, 0, 0.5], ["Al", "2d", "1/3", "2/3", 0.0032], ["H", "6g", 0.0943, 0.8851, 0.2793], ["H", "6g", 0.126, 0.5446, 0.2294], ["H", "6g", 0.2226, 0.7639, 0.7764]]}}, "notes_on_the_results": {"notes": ["Through its 6 H, Li shares edges with 2 Al, and corners with 6 Mg and 2 Al. Through its 6 H, Mg shares an edge with 1 Al, and corners with 6 Li and 4 Al. Through its 6 H, Al1 shares edges with 3 Mg, and corners with 6 Li. Through its 6 H, Al2 shares edges with 3 Li, and corners with 6 Mg.", "The relaxed crystal is itself among the listed phases, one from the Materials Project, and the Materials Project or the COD lists a sample in its space group.", "No moments survive from a start with parallel spins.", "The band gap is indirect, from a point near k = (0.22, 0.28, 0.01) to Γ. The least direct gap lies at a point near k = (0.03, 0, 0.01). Here k is in the reciprocal axes of the conventional cell."]}, "run_times": {"relaxation_and_ground_state": ["r²SCAN single point (27 atoms, 36 k-points, spin-polarised): 12 s on 4 vCPUs (AMD EPYC).", "r²SCAN single point (27 atoms, 243 k-points): 8 s on 16 vCPUs (AMD EPYC).", "r²SCAN relaxation (27 atoms, 36 k-points, 5 steps): 14 s on 4 vCPUs (AMD EPYC).", "r²SCAN single point with band energies, 2 runs (27 atoms, 36 k-points): 6 s (bands at 50 k-points) and 6 s (bands at 32 k-points) on 16 vCPUs (AMD EPYC).", "r²SCAN single point with band energies, 4 runs (27 atoms, 36 k-points): from 9 s (bands at 15 k-points) to 13 s (bands at 30 k-points) on 4 vCPUs (AMD EPYC), summing to 42 s.", "Together these used 9.9 vCPU-minutes."]}}